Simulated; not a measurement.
{"series": "Guests making the same hops into vacancies of amorphous W₂N, in which only the guest changes", "guest": "La", "host": "amorphous W₂N", "what": "One La atom on a site of W, hopping into a vacancy of that site's element beside it. A real glass needn't diffuse by vacancies, which can close up, above all when it's warm.", "method": "Plane-wave PAW DFT in our DFT code, in neutral cells at the host's own lattice, with a Gaussian smearing of 0.1 eV and no vibrational terms. r²SCAN relaxed the atoms to about 0.025 eV/Å, and ran climbing-image elastic bands to 0.06, at the one k-point (¼, ¼, ¼) and without the program's default test that a top has only one unstable direction. Its energies are single points with a search for lower electronic states, on a shifted 2×2×2 mesh, with a smooth cutoff centred on 510 eV, and are extrapolated to no smearing. PBEsol and RPBE have the same structures, scaled to the host's volume in that functional, with no relaxation or search of their own, so a very low barrier can come out negative. They start from r²SCAN's state, or for a foreign guest from V to Ni afresh, with a moment on it.", "search": "The learned potential PET-MAD-S 1.6 tried 24 random vacancies, each with up to three of its nearest like atoms. 23 stayed open at both ends of a hop with a barrier, and each took its easiest such hop. r²SCAN ran 12 of them for the host's own atom, and these are among those that it confirmed. So they aren't a fair sample of all its sites, and probably favour that atom over a guest. A guest starts from that atom's band. The potential also relaxed three bowed paths for it, and r²SCAN ran the lowest that went another way, if that was about as low. Other neighbours' hops, and the vacancy's way back round the guest, weren't tried.", "definitions": "The substitution energy is that of exchanging a host atom for the guest, with both elements as reservoirs. It and the binding count from any lower state to which the host relaxed once its atom was put back (host_settled_by_eV). A vacancy's formation energy is against its own element too. The binding is positive where the guest makes the vacancy cheaper to form. The barrier is the path's top over its start. The activation over the host's own atom is the guest's barrier, less that atom's on the same hop and less the binding. An element's reference is its crystal, relaxed in each functional: double hexagonal close-packed La; body-centred cubic W. A rate is (kT/h) exp(−barrier/kT), with that prefactor assumed, for a guest that is already at the start. It ignores the hop back, and so is no rate of diffusion. Neighbours lie within 0.45 Å of the sum of the two covalent radii. Charges and volumes are Bader's, and are null where the program warned of unstable basins at or beside the guest, and for Be, whose charges proved erratic. Moments are Hirshfeld's, and in a host that is otherwise no magnet a small one on the cell alone may be an artefact. atoms_near lists those within 3.6 Å of the guest, by their x, y and z from it in Å. band is at the one k-point, and gives each image's distance of the guest from its start in Å, and its energy in eV. Of the other bands, an unfinished one was usually stopped as too high, so its top is no saddle, and one to no well ends under 0.05 eV below its top. band's_warnings are the program's own codes. estimated_change_at_a_relaxed_volume_eV comes from the pressures and the bulk modulus, and isn't included in any value.", "lab_check": "This sort of host hasn't been checked. In metallic glasses, changes between guests in the main method's mean activation over the host's own atom missed those in measured activation energies of diffusion by 105% of their size.", "known_errors": "Sites differ, and one guest's barriers in one host scatter by a median 60% of their mean. A missed path leaves a barrier too high. Twice as many bowed paths from another seed moved 48 barriers by a mean of 0.000 eV (0.0% of their mean size). Going from the one k-point to the mesh moved 1309 barriers of voids and vacancies by a mean of 0.05 eV (5% of their mean size), and a 3×3×3 mesh then moved 16 voids' barriers by a mean of 0.02 eV (1% of their mean size). VASP's r²SCAN, on the same structures, differed from 23 barriers by a mean of 0.005 eV (0.5% of their mean size). The test of a top's order left 13 voids' barriers unchanged, 12 of them in metallic glasses. Three more, in trial cells of nitrides, gave no comparison, as the repeat found a lower start. No larger cell was tried.", "the_host": {"cells": "3 periodic cells with no surface, chosen from four or five for a low energy and no strong Bragg peak, though so small a cell can be partly ordered or demixed. Learned potentials quenched them from the melt (PET-MAD-S 1.6 at about 300 K/ps), with springs to keep hot anions from pairing. The learned PET-MAD-S 1.6 annealed each briefly and kept whichever of 520 or more local disturbances, swaps of unlike atoms among them, lowered it, and r²SCAN relaxed it to about zero stress. Such a glass can still settle further, and a deposited film can be more porous, less pure or crystalline.", "atoms_in_a_cell": {"N": 36, "W": 72}, "in_r²SCAN_without_spin": {"density_g_cm3": 16.05, "one_cell's_rough_bulk_modulus_GPa": 280, "states_at_the_Fermi_level_per_eV_and_atom": 0.44, "mean_Bader_charges_e": {"N": -1.51, "W": 0.76}}}, "over_the_hops": {"on_W_sites": {"substitution_energy_eV": {"count": 4, "mean": {"r²SCAN": 2.0, "PBEsol": 1.8, "RPBE": 1.87}, "r²SCAN's_range": [0.74, 3.0], "r²SCAN's_standard_error": 0.56, "methods'_agreement_beyond_0.05_eV": {"on_each_member's_sign": {"agree": 4, "disagree": 0}, "on_each_pair's_order": {"agree": 6, "disagree": 0}}}, "binding_to_the_vacancy_eV": {"count": 1, "mean": {"r²SCAN": 1.57, "PBEsol": 1.41, "RPBE": 1.39}, "methods'_agreement_beyond_0.05_eV": {"on_each_member's_sign": {"agree": 1, "disagree": 0}}}, "barrier_eV": null, "activation_over_the_host's_own_atom_eV": null}}, "hops": [{"hop": 1, "cell": 1, "between_sites_of": "W", "no_barrier": "From both sites the guest relaxed to within 1 Å of one place, so it makes no hop between them.", "no_binding": "The guest's places with and without the vacancy are 3.9 Å apart, so the difference between two sites would count as binding.", "doubts": ["At the start, the guest lies over 1 Å from its place in the hop of the host's own atom."], "substitution_energy_eV": {"r²SCAN": 3.0, "PBEsol": 2.65, "RPBE": 2.81}, "barrier_of_the_host's_own_atom_eV": {"r²SCAN": 1.27, "PBEsol": 1.15, "RPBE": 1.23}, "vacancy's_formation_energy_with_no_guest_eV": {"r²SCAN": 0.19, "PBEsol": 0.34, "RPBE": 0.08}, "in_r²SCAN": {"with_no_vacancy": {"distance_from_the_site_Å": 0.2, "neighbours": {"N": {"count": 2, "shortest_Å": 2.41, "mean_Å": 2.42}, "W": {"count": 13, "shortest_Å": 2.62, "mean_Å": 3.09}}, "charge_e": 0.76, "volume_Å³": 17.0, "moment_μB": 0.0}, "at_the_start": {"neighbours": {"N": {"count": 6, "shortest_Å": 2.43, "mean_Å": 2.53}, "W": {"count": 13, "shortest_Å": 2.92, "mean_Å": 3.47}}, "charge_e": 1.62, "volume_Å³": 17.8, "moment_μB": 0.0, "atoms_near": "N 0.68 -1.67 -1.63; N 1.55 0.63 1.79; N -2.33 -0.23 -0.95; N -1.27 2.14 0.58; N 0.56 -2.13 1.36; N -2.02 -0.31 1.64; W 0.54 2.53 1.34; W 0.90 -0.09 -2.90; W -2.41 -1.90 0.33; W 0.17 -3.14 -0.46; W -0.79 -1.14 2.98; W 2.43 -1.40 1.94; W -2.82 1.80 -0.76; N -0.28 1.58 -3.17; W -2.04 -0.21 -2.95"}}}, {"hop": 2, "cell": 1, "between_sites_of": "W", "no_barrier": "From both sites the guest relaxed to within 1 Å of one place, so it makes no hop between them.", "substitution_energy_eV": {"r²SCAN": 2.87, "PBEsol": 2.39, "RPBE": 2.67}, "binding_to_the_vacancy_eV": {"r²SCAN": 1.57, "PBEsol": 1.41, "RPBE": 1.39}, "barrier_of_the_host's_own_atom_eV": {"r²SCAN": 1.78, "PBEsol": 1.6, "RPBE": 1.62}, "vacancy's_formation_energy_with_no_guest_eV": {"r²SCAN": 1.09, "PBEsol": 1.42, "RPBE": 1.06}, "in_r²SCAN": {"with_no_vacancy": {"distance_from_the_site_Å": 0.3, "neighbours": {"N": {"count": 1, "shortest_Å": 2.66, "mean_Å": 2.66}, "W": {"count": 14, "shortest_Å": 2.6, "mean_Å": 3.16}}, "charge_e": 0.77, "volume_Å³": 17.9, "moment_μB": 0.0}, "at_the_start": {"neighbours": {"N": {"count": 1, "shortest_Å": 3.18, "mean_Å": 3.18}, "W": {"count": 15, "shortest_Å": 2.54, "mean_Å": 3.32}}, "charge_e": 0.89, "volume_Å³": 19.6, "moment_μB": 0.0, "atoms_near": "W -1.26 1.34 1.75; W 1.28 1.01 -2.20; W 2.49 -1.48 -0.62; W -0.30 -1.13 -2.78; W -1.68 -1.84 1.70; W 0.67 3.09 0.19; N 2.31 2.09 -0.64; W 0.20 -3.17 -0.51; W 0.06 -0.52 3.41; W -2.49 -2.23 -0.85; W 1.24 -2.62 1.89; W 2.88 0.04 2.05; W 1.19 2.04 2.63"}}}, {"hop": 3, "cell": 2, "between_sites_of": "W", "no_barrier": "The guest hardly rests at its start, as its path rises by under 0.05 eV, on the band or in the single points.", "no_binding": "The pair falls from its start with hardly any barrier, so that is no resting place.", "substitution_energy_eV": {"r²SCAN": 0.74, "PBEsol": 0.81, "RPBE": 0.64}, "barrier_of_the_host's_own_atom_eV": {"r²SCAN": 2.74, "PBEsol": 2.79, "RPBE": 2.66}, "vacancy's_formation_energy_with_no_guest_eV": {"PBEsol": 0.62, "RPBE": 0.01}, "in_r²SCAN": {"with_no_vacancy": {"distance_from_the_site_Å": 0.5, "neighbours": {"N": {"count": 4, "shortest_Å": 2.42, "mean_Å": 2.59}, "W": {"count": 15, "shortest_Å": 2.86, "mean_Å": 3.34}}, "charge_e": 1.27, "volume_Å³": 17.5, "moment_μB": 0.0}, "at_the_start": {"neighbours": {"N": {"count": 4, "shortest_Å": 2.38, "mean_Å": 2.63}, "W": {"count": 14, "shortest_Å": 2.86, "mean_Å": 3.37}}, "charge_e": 1.36, "volume_Å³": 18.4, "moment_μB": 0.0, "atoms_near": "N -0.54 1.01 -2.09; N 0.23 -0.97 2.20; N -1.95 -1.91 0.45; W 0.14 -0.77 -2.75; N 2.14 -2.01 -0.32; W -2.30 1.22 1.59; W 2.27 -1.31 1.57; W -1.71 -1.38 2.24; W 0.47 0.96 3.00; W 2.99 -0.22 -1.10; W -1.16 2.74 -1.25; W -0.97 -2.95 -0.98; W 0.09 3.05 1.25; W 2.54 1.70 1.36; N -1.59 -1.89 -2.41"}}}, {"hop": 4, "cell": 3, "between_sites_of": "W", "no_barrier": "From both sites the guest relaxed to within 1 Å of one place, so it makes no hop between them.", "no_binding": "The guest's places with and without the vacancy are 2.0 Å apart, so the difference between two sites would count as binding.", "doubts": ["At the start, the guest lies over 1 Å from its place in the hop of the host's own atom."], "substitution_energy_eV": {"r²SCAN": 1.39, "PBEsol": 1.34, "RPBE": 1.37}, "barrier_of_the_host's_own_atom_eV": {"r²SCAN": 0.93, "PBEsol": 0.78, "RPBE": 0.89}, "vacancy's_formation_energy_with_no_guest_eV": {"PBEsol": 1.9, "RPBE": 1.42}, "in_r²SCAN": {"with_no_vacancy": {"distance_from_the_site_Å": 0.3, "neighbours": {"N": {"count": 2, "shortest_Å": 2.73, "mean_Å": 2.94}, "W": {"count": 15, "shortest_Å": 2.55, "mean_Å": 3.27}}, "charge_e": 0.92, "volume_Å³": 18.6, "moment_μB": 0.0}, "at_the_start": {"neighbours": {"N": {"count": 3, "shortest_Å": 2.4, "mean_Å": 2.74}, "W": {"count": 16, "shortest_Å": 2.8, "mean_Å": 3.5}}, "charge_e": 1.25, "volume_Å³": 19.5, "moment_μB": 0.0, "atoms_near": "N -1.62 1.60 -0.79; N 1.15 2.28 -0.91; W -0.74 1.31 2.36; W -0.85 -1.57 2.26; W 1.53 0.84 -2.32; W 0.42 -1.67 -2.52; W 0.55 -3.03 0.04; N -2.88 -0.88 -0.69; W 2.95 1.59 0.04; N -0.93 3.17 1.19; W -2.28 -2.70 -0.03; W -0.69 2.88 -1.98; W -2.73 2.21 0.74; W -3.24 -0.42 1.51"}}}], "run_times": ["r²SCAN relaxations and elastic bands in our DFT code, for a hop into a vacancy, 4 runs (107 atoms): 28 to 108 s each on one H200.", "searches for lower electronic states, and single points in r²SCAN, PBEsol and RPBE, in our DFT code, 7 runs (107 to 108 atoms): 32 to 92 s each on one H200.", "a search for paths on the learned potential PET-MAD-S 1.6, 4 runs (107 atoms): 65 to 700 s each on 4 vCPUs (AMD EPYC).", "r²SCAN relaxations and elastic bands in our DFT code, for a hop into a vacancy, 4 runs (107 atoms): 313 to 1,204 s each on 16 vCPUs (AMD EPYC, AMD EPYC 9755, Intel Xeon).", "searches for lower electronic states, and single points in r²SCAN, PBEsol and RPBE, in our DFT code, 8 runs (107 to 108 atoms): 862 to 5,917 s each on 16 vCPUs (AMD EPYC 9755, Intel Xeon).", "r²SCAN relaxations in our DFT code, of a guest on the host's site, 4 runs (108 atoms): 166 to 384 s each on 8 vCPUs (AMD EPYC, Intel Xeon).", "r²SCAN relaxation of an element's crystal in our DFT code, 2 runs (1 to 4 atoms): 9 to 338 s each on 8 vCPUs (AMD EPYC).", "PBEsol relaxation of an element's crystal in our DFT code, 2 runs (1 to 4 atoms): 7 to 19 s each on 8 vCPUs (AMD EPYC).", "RPBE relaxation of an element's crystal in our DFT code, 2 runs (1 to 4 atoms): 8 to 20 s each on 8 vCPUs (AMD EPYC)."]}